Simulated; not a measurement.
{"material": "amorphous Si₈₄Zr₁₆ oxynitride with 7% N", "family": "silicate glasses and oxynitrides", "design": {"base": "Si", "second": "Zr", "second_percent": 16, "third": null, "third_percent": 0, "fourth": null, "fourth_percent": 0, "nitrogen": 7}, "nominal_atomic_percent": {"N": 4.61, "O": 61.29, "Si": 28.65, "Zr": 5.46}, "method": "The learned potential PET-MAD-S 1.6 cooled 6 melts of about 100 atoms (starting temperature 4000 to 4500 K) at 88 to 99 K/ps, with its pressure corrected to DFT's, to 45% of their starting temperature, and then to 300 K in a few ps. r²SCAN+rVV10 then relaxed each glass's atoms and volume at 0 K. Springs kept the hot anions from pairing. So fast a quench leaves more disorder than a real glass has, and the composition may really crystallise or unmix. VASP then calculated the cells in r²SCAN+rVV10 at one k-point, without spin. A cell counts as relaxed if no force is over 0.15 eV/Å. A learned potential proposes how the ions follow a strain or a field, and directions in which it slides are pinned. That can leave one cell's modulus a fifth too high. The moduli are Voigt's averages, an upper bound. Neighbours are counted within 1.32 times the cation's usual distance to its three nearest anions, and their means are over the cations. The mean bond length averages each kind of bond's median. The formation energy is from the elements' crystals and molecules, whose runs had their own cutoff and k-meshes, with no correction. The electrons' responses are plain r²SCAN's. The spectrum is of independent electrons on a finer mesh, with the empty bands raised by HSE06's shift. Tauc's line is fitted where α is 30,000 to 200,000 per cm, and no gap is given where it ends well below the cells' lowest transitions. The index is at 633 nm, from ε∞ in a finite field, with that spectrum's dispersion.", "check_against_measurements": {"summary": "Against measurements on dense films and bulk glasses of oxides and oxynitrides, this method's mean error, and its root-mean-square error in a change, were: density 1% low and 5% (45 cases); Young's modulus 18% low and 21% (29 cases); index 1% high and 3% (34 cases); dielectric constant κ 3% low and 37% (76 cases); Tauc gap 13% low and 23% (31 cases, and 1 with no value). Over amorphous materials of all sorts, they were 1% high and 2% for 50 bond lengths, and 1% high and 13% for 53 coordination numbers. No formation energy or thermal conductivity was compared.", "properties": {"density": {"bar": "met", "least_change_taken_as_resolved": "12%"}, "Young's modulus": {"bar": "missed, with an error in a change of 21% (23% among films), against a bar of 11% and 64% for predicting no change", "least_change_taken_as_resolved": "26%"}, "refractive index": {"bar": "missed, with an error in a change of 4.1% among films, against a bar of 3.5% and 19% for predicting no change", "least_change_taken_as_resolved": "7%"}, "dielectric constant κ": {"bar": "missed, with an error in a change of 37% (45% among films), against a bar of 15% and 90% for predicting no change", "least_change_taken_as_resolved": "57%"}, "Tauc gap": {"bar": "missed, with an error in a change of 23%, against a bar of 9% and 39% for predicting no change", "least_change_taken_as_resolved": "26%"}, "mean bond length": {"bar": "missed, with an error in a change of 2.7% among films, against a bar of 2% and 22% for predicting no change", "least_change_taken_as_resolved": "4%"}, "mean coordination number": {"bar": "missed, with an error in a change of 13% (15% among films), against a bar of 10% and 69% for predicting no change", "least_change_taken_as_resolved": "17%"}}}, "density_g_per_cm3": {"mean": 2.613, "standard_error": 0.074, "cells": 6}, "youngs_modulus_gpa": {"mean": 68.739, "standard_error": 6.623, "cells": 6}, "refractive_index": {"mean": 1.582, "standard_error": 0.028, "cells": 4}, "static_dielectric_constant": {"mean": 5.102, "standard_error": 0.25, "cells": 4}, "tauc_gap_ev": {"mean": 4.855, "standard_error": 0.329, "cells": 4}, "mean_coordination": {"mean": 4.176, "standard_error": 0.028, "cells": 6}, "mean_bond_length_angstrom": {"mean": 1.708, "standard_error": 0.005, "cells": 6}, "formation_energy_ev_per_atom": {"mean": -2.887, "standard_error": 0.012, "cells": 6}, "reuss_lower_bound_on_youngs_modulus_gpa": 60.331, "neighbours": {"N": {"Si": {"number": 2.214, "median_distance_angstrom": 1.707}, "Zr": {"number": 0.679, "median_distance_angstrom": 2.128}}, "O": {"Si": {"number": 1.697, "median_distance_angstrom": 1.621}, "Zr": {"number": 0.41, "median_distance_angstrom": 2.019}}, "Si": {"N": {"number": 0.363, "median_distance_angstrom": 1.707}, "O": {"number": 3.632, "median_distance_angstrom": 1.621}}, "Zr": {"N": {"number": 0.576, "median_distance_angstrom": 2.128}, "O": {"number": 4.545, "median_distance_angstrom": 2.019}}}, "spectrum": {"note": "Near and below the gap it includes the defect states that so fast a quench leaves.", "photon_energy_ev": [3.9, 4.4, 4.9, 5.4, 5.9, 6.4, 6.9, 7.4, 7.9], "epsilon_2": [0.006, 0.012, 0.055, 0.08, 0.182, 0.334, 0.54, 0.856, 1.128]}, "notes_on_the_results": {"remarks": ["HSE06's highest filled and lowest empty levels at Γ, which may be a defect's, lie 2.87, 4.94, 3.71, 4.09 eV apart in the cells. It puts the six levels on each side of the gap 1.07 eV further apart, on average, than r²SCAN does.", "Tauc's line is fitted to the cells' mean r²SCAN spectrum of independent electrons, raised by that much, where α is 30,000 to 200,000 cm⁻¹. α first reaches 10,000 cm⁻¹ at 4.95 eV and 100,000 cm⁻¹ at 6.90 eV.", "The cells' own indices are 1.535, 1.563, 1.662, 1.564, and those cells' mean density is 2.614 g/cm³."]}, "run_times": ["melt and quench on the learned potential PET-MAD-S 1.6 (with VASP's single points, to correct its pressure), 6 runs (97 to 105 atoms): 2,674 to 5,400 s each on 4 vCPUs (AMD EPYC, Intel Xeon).", "r²SCAN+rVV10 relaxation in VASP, 6 runs (97 to 105 atoms): 211 to 771 s each on 16 vCPUs (AMD EPYC, Intel Xeon).", "r²SCAN response to a field in VASP, 4 runs (97 to 102 atoms): 866 to 2,242 s each on 16 vCPUs (AMD EPYC).", "r²SCAN response to a field in VASP (again, by damped steps, as the Born charges had missed their sum rule), 3 runs (97 atoms): 1,532 to 2,454 s each on 16 vCPUs (AMD EPYC, Intel Xeon).", "r²SCAN+rVV10 force constants in VASP, 4 runs (97 to 102 atoms): 476 to 696 s each on 16 vCPUs (AMD EPYC).", "r²SCAN+rVV10 elastic constants in VASP, 6 runs (97 to 105 atoms): 526 to 1,391 s each on 16 vCPUs (AMD EPYC, Intel Xeon).", "HSE06 levels in VASP, 4 runs (97 to 102 atoms): 143 to 229 s each on 16 vCPUs (AMD EPYC, Intel Xeon).", "r²SCAN optical spectrum in VASP, 4 runs (97 to 102 atoms): 311 to 644 s each on 16 vCPUs (AMD EPYC)."]}